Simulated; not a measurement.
{"formula": "Ga5P3Se2S", "space_group": "Pmm2", "property": "elastic stiffness", "method": {"name": "r²SCAN, from the stresses under strains of about 1% with the atoms relaxed, at 0 K", "program": "dft", "known_error": "In our tests of r²SCAN on semiconductors and insulators without moments, the bulk modulus was typically 6% from the measured one (167 crystals), and the shear modulus 4%, mostly too high (57)."}, "notes": ["The constants are the independent ones, in Voigt's notation, with x along a and y in the plane of a and b.", "The first three moduli are a polycrystal's, as Hill's means of Reuss's and Voigt's bounds, and they give the sound speeds and the Debye temperature. The hydrostatic bulk modulus is a single crystal's, in the limit of zero pressure. The minimum conductivity is Cahill's estimate of what vibrations alone would carry in the same solid fully disordered, at high temperature, and isn't the crystal's.", "An elastically stable crystal can still have unstable vibrations.", "The remaining notes are on the crystal's structure and ground state.", "The gap in r²SCAN is typically 20 to 30% too narrow, by our tests."], "values": {"bulk_modulus_GPa": 60.8, "shear_modulus_GPa": 36.6, "young_modulus_GPa": 91.5, "poisson_ratio": 0.25, "elastically_stable": true, "elastic_constants_GPa": {"C11": 135, "C12": 15.0, "C13": 38.8, "C22": 136, "C23": 38.8, "C33": 93.3, "C44": 38.9, "C55": 50.6, "C66": 18.6}, "density_g_per_cm3": 4.34, "hydrostatic_bulk_modulus_GPa": 60.6, "bulk_modulus_bounds_GPa": [60.6, 61.0], "shear_modulus_bounds_GPa": [33.6, 39.7], "universal_anisotropy_index": 0.92, "bulk_over_shear_modulus": 1.66, "young_moduli_along_x_y_z_GPa": [119, 120, 73.3], "linear_compressibilities_along_x_y_z_per_TPa": [4.97, 4.93, 6.6], "longitudinal_sound_speed_km_per_s": 5.03, "transverse_sound_speed_km_per_s": 2.91, "mean_sound_speed_km_per_s": 3.23, "debye_temperature_K": 343, "minimum_lattice_thermal_conductivity_W_per_m_K": 0.77}, "structure": {"cell": {"a": 3.85, "b": 11.437, "c": 5.493}, "sites": [["Ga", "1a", 0, 0, 0], ["Ga", "2g", 0, 0.3416, 0.0083], ["Ga", "2h", 0.5, 0.1653, 0.4971], ["P", "1c", 0.5, 0, 0.7511], ["P", "2g", 0, 0.1693, 0.2487], ["Se", "2h", 0.5, 0.3456, 0.7293], ["S", "1b", 0, 0.5, 0.2422]], "relaxed_in": "r²SCAN", "starting_structure": "a calculated one, made by putting other elements into a structure from the Materials Project or the Crystallography Open Database and relaxing it with the learned potential PET-OMat"}, "ground_state": {"method": "r²SCAN", "program": "dft", "energy_above_hull_meV_per_atom": 5, "magnetic_order": "none"}, "run_times": {"this_property": ["r²SCAN relaxation in a fixed cell for the elastic constants, 3 runs (11 atoms, 72 k-points): from 28 s (4 steps) to 41 s (5 steps) on 4 vCPUs (Intel Xeon 6975P-C), summing to 1.8 min.", "r²SCAN relaxation in a fixed cell for the elastic constants, 4 runs (11 atoms, 72 k-points): from 17 s to 21 s (both of those: 4 steps) on 16 vCPUs, summing to 79 s.", "Together these used 28 vCPU-minutes."]}}